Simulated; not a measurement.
{"fragment": "O", "formula": "O", "covered_by": "N(CH3)2*, 3 in the cell, or 2.7 a nm²", "face": "Mo(110)", "about": "Part of a network of reactions for the thermal atomic layer deposition of Mo on itself. The slab was cut from the crystal at rev-vdW-DF2's lattice (a = 3.149 Å), and is 6.7 Å thick, with its lowest 50% of atoms held. In rev-vdW-DF2's tests of this slab with Cl, CO and an adatom, a finer k-mesh than the energies' moved an energy of adsorption by up to 0.03 eV (1.5%), a wider cell (where the site was the same) by 0.02 eV (0.8%), and more held layers by 0.02 eV (0.9%), where the percentages are of those energies' mean size. ", "method": "Plane-wave PAW DFT in our DFT code. rev-vdW-DF2 made the structures and vibrations, from starts that learned potentials proposed, and r²SCAN+rVV10, optB88-vdW and RPBE are single points on those structures. optB88-vdW is close kin to rev-vdW-DF2, so their agreement shows little. RPBE has no dispersion, so it binds large fragments too weakly, to the slab and to each other. A star marks what is adsorbed. Energies are electronic, with no zero-point energy unless they say so. PET-MAD ran with D3 dispersion. The slab is Mo64, with its lowest 32 atoms held, in a cell of 1.12 nm² by 22.5 Å, with a dipole correction. Its k-mesh is 2×2 shifted for structures and 3×3 for energies, which are extrapolated from a Gaussian smearing of 0.2 eV. Each energy had a search for lower electronic states. rev-vdW-DF2's also tested for a magnet, and the other methods have spin only where it found one. In a bond or a structure the slab's atoms are marked (s) and the layer's (l), and z is from the slab's highest atom under the layer alone. Atoms count as bonded within 1.22 times the sum of their covalent radii plus 0.1 Å, and hollows of different stacking aren't told apart. Wavenumbers are with the slab held still, so by the reduced mass the stretch of a bond to one of its atoms is too low, by up to about half where that atom is much the lighter. The layer is held still too, so the stretch of a heavy atom's bond to one of its light atoms can be several times too low. The layer's copies are spectators, and whatever the equation names is added to them. Every structure has that same count, which stay whole on the slab but are arranged anew, and its energy is taken against the layer alone, as its own search arranged it, which needn't be the lowest way. What is added can squeeze the spectators into the rest of a small cell, which can cost more than on a wide face at this coverage. Only a metal atom that is added, bare or in a complex, may bond to spectators, and not if one of its ligands is their like. Any other bond to one counts as another species, and so as another step. Whether such a layer would form, or last at a process's temperature, isn't tested here.", "the_layer_alone_in_rev-vdW-DF2": {"copies_by_their_bonds": {"N to 2 Mo": 3}}, "known_errors": ["Against 9 binding energies of H, O and small molecules on Ru, Rh and Ir, derived from measurements, the mean absolute error was 0.33 eV (29% of the mean size) in rev-vdW-DF2, 0.49 (43%) in r²SCAN+rVV10, 0.33 (29%) in optB88-vdW and 0.29 (25%) in RPBE. In rev-vdW-DF2, all of them were too strong. RPBE's error is mostly that of NH₃ and two alkanes, which it binds too weakly or not at all. In rev-vdW-DF2, 7 differences between them of over 0.2 eV (0.61 on average) were 25% off, and 100% had the right sign. So rev-vdW-DF2 missed our pass mark (0.2 eV and 25%, with differences under 50% off and 85% right in sign). Trends between faces are barely tested. No measured case had a halogen, a precursor or a large ligand, or was on Mo or a compound.", "That check is of clean faces. Among spectators only two values were checked, water's binding among O on Ru and CO's barrier to burning among O on Rh (with 0.44 of a layer, against the measured 0.5), and the mean absolute error was 0.18 eV (20% of the mean size) in rev-vdW-DF2, 0.33 (37%) in r²SCAN+rVV10, 0.18 (21%) in optB88-vdW and 0.27 (30%) in RPBE. These are too few for a pass.", "A lower arrangement may exist. A fragment that is no step's reactant has seldom had such a start.", "Of 161 random states and tops on covered faces, a search twice as long from another seed found one lower by over 0.1 eV for 29 (18%), by 1.12 eV at most, and only a higher one for 25. It found one for 1 of the 2 that had none.", "In 14 random cases with no spin in the narrower cells, VASP's r²SCAN+rVV10 gave the saddles' heights over their two ends within 0.008 eV of this program's on average (1.0% of their mean size), and 0.04 eV at worst."], "search": "The learned potential PET-MAD relaxed 56 starts, and then 32 changes to the lowest. Another learned potential relaxed the lowest again. DFT relaxed 3 of the proposed structures.", "reaction": "H2O(g) → O* + H2(g)", "its_energy_eV": {"covered": {"rev-vdW-DF2": -1.87, "r²SCAN+rVV10": -1.96, "optB88-vdW": -1.96, "RPBE": -1.44, "range": "0.52 eV, 29% of their mean size (0.09 eV without RPBE)", "signs": "agree"}, "clean": {"rev-vdW-DF2": -1.82, "r²SCAN+rVV10": -1.92, "optB88-vdW": -1.91, "RPBE": -1.41}}, "rise_from_the_clean_face_eV": {"rev-vdW-DF2": -0.04, "r²SCAN+rVV10": -0.05, "optB88-vdW": -0.05, "RPBE": -0.03, "range": "0.02 eV, of values near zero (0.01 eV without RPBE)", "signs": "too near zero to tell"}, "in_rev-vdW-DF2": {"bonded": "O to 3 Mo", "bonded_on_the_clean_face": "O to 3 Mo", "bonds_to_the_slab_Å": {"O1–Mo(s)": [2.04, 2.05, 2.08]}, "bader_charge_e": -1.1, "work_function_eV": {"the_layer_alone": 3.48, "with_it": 3.48}, "wavenumbers_cm-1": "289 361 474", "to_the_nearest_spectators_Å": ["O1–H(l) 3.04", "O1–H(l) 4.19", "O1–H(l) 5.03"], "structure_Å": "O1 0.00 0.00 1.13; Mo(s) -1.44 -0.91 -0.01; Mo(s) 0.39 1.63 -0.04; Mo(s) 1.40 -0.96 -0.07; H(l) -2.05 2.06 2.03; H(l) -0.86 -3.98 2.11; H(l) -4.53 0.18 3.31"}, "run_times": ["a search for a fragment's layers with the learned potential PET-MAD (136 atoms): 2,316 s on 16 vCPUs (AMD EPYC).", "anneals by molecular dynamics, and relaxations with a learned potential, and not DFT (91 atoms): 99 s on one shared H100.", "relaxations with a learned potential, and not DFT, 2 runs (91 to 92 atoms): 1 to 2 s each on one shared H100.", "rev-vdW-DF2 relaxation of a slab in our DFT code, 7 runs (91 to 92 atoms): 74 to 110 s each on 16 vCPUs (AMD EPYC).", "rev-vdW-DF2 single point on a slab in our DFT code, with a search for lower electronic states, 4 runs (91 to 92 atoms): 29 to 574 s each on 16 vCPUs (AMD EPYC, Intel Xeon).", "a search for a fragment's poses with the learned potential PET-MAD (65 atoms): 39 s on 16 vCPUs (AMD EPYC).", "a search for a fragment's poses among spectators with the learned potential PET-MAD (92 atoms): 176 s on 16 vCPUs (Intel Xeon).", "r²SCAN+rVV10 single point on a slab in our DFT code, with a search for lower electronic states, 2 runs (91 to 92 atoms): 253 to 415 s each on 16 vCPUs (Intel Xeon).", "optB88-vdW single point on a slab in our DFT code, with a search for lower electronic states, 2 runs (91 to 92 atoms): 73 to 137 s each on 16 vCPUs (Intel Xeon).", "RPBE single point on a slab in our DFT code, with a search for lower electronic states, 2 runs (91 to 92 atoms): 36 to 39 s each on 16 vCPUs (AMD EPYC).", "rev-vdW-DF2 force constants of an adsorbate by finite differences in our DFT code (92 atoms): 260 s on 16 vCPUs (Intel Xeon)."]}